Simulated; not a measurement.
{"formula": "Rb4Ge(P2Se6)2", "space_group": "Pca2_1", "property": "relaxed structure and ground state", "method": {"name": "rVV10", "program": "VASP 6.6.1", "in_general": "The crystal is relaxed with density functional theory in VASP, a plane-wave PAW code, using rVV10, a nonlocal van der Waals functional, with spin. DFT starts from a learned potential's guess (PET-MAD or PET-OMat) where that lies near the starting structure, and from the starting structure too where the guess goes far. A few collinear magnetic orders are tried wherever a moment survives, and the relaxation keeps the starting symmetry unless such an order lowers it. All this is at 0 K, for perfectly ordered crystals, without zero-point energy, spin–orbit coupling or a Hubbard U. VASP gives the energies, forces and stresses, and our own optimiser moves the atoms and the cell, with the stress corrected for the finite cutoff."}, "values": {"volume_Å3_per_atom": 30.18, "density_g_per_cm3": 3.89, "formation_energy_eV_per_atom": -0.521, "band_gap_eV": 1.0, "least_direct_gap_eV": 1.0, "magnetic_order": "none"}, "structure": {"cell": {"a": 14.239, "b": 7.268, "c": 24.499}, "sites": [["Rb", "4a", 0.0227, 0.2062, 0], ["Rb", "4a", 0.1198, 0.3168, 0.4005], ["Rb", "4a", 0.1565, 0.6886, 0.1316], ["Rb", "4a", 0.1853, 0.6763, 0.7748], ["Ge", "4a", 0.0881, 0.1409, 0.6938], ["P", "4a", 0.0447, 0.7573, 0.3078], ["P", "4a", 0.1035, 0.1862, 0.8444], ["P", "4a", 0.1146, 0.3643, 0.5622], ["P", "4a", 0.2201, 0.1245, 0.5742], ["Se", "4a", 0.0124, 0.727, 0.0195], ["Se", "4a", 0.0535, 0.9793, 0.2379], ["Se", "4a", 0.0552, 0.4833, 0.2695], ["Se", "4a", 0.075, 0.4492, 0.6525], ["Se", "4a", 0.0992, 0.9191, 0.8846], ["Se", "4a", 0.1224, 0.9117, 0.6239], ["Se", "4a", 0.1402, 0.4282, 0.8929], ["Se", "4a", 0.1465, 0.8222, 0.3711], ["Se", "4a", 0.1639, 0.2074, 0.1278], ["Se", "4a", 0.1935, 0.5937, 0.5254], ["Se", "4a", 0.2052, 0.1789, 0.7662], ["Se", "4a", 0.2549, 0.0154, 0.4939]], "relaxed_in": "rVV10", "starting_structure": "a measured one from the Crystallography Open Database", "before_relaxation": {"space_group": "Pca2_1", "cell": {"a": 14.188, "b": 7.357, "c": 24.291}, "sites": [["Rb", "4a", 0.0294, 0.2111, 0], ["Rb", "4a", 0.1237, 0.3074, 0.3995], ["Rb", "4a", 0.1662, 0.6952, 0.1264], ["Rb", "4a", 0.1766, 0.6883, 0.7736], ["Ge", "4a", 0.08, 0.1574, 0.6939], ["P", "4a", 0.0488, 0.7488, 0.3057], ["P", "4a", 0.096, 0.1982, 0.841], ["P", "4a", 0.108, 0.3542, 0.5614], ["P", "4a", 0.2109, 0.1284, 0.5774], ["Se", "4a", 0.0144, 0.7388, 0.0187], ["Se", "4a", 0.0558, 0.9624, 0.2372], ["Se", "4a", 0.0603, 0.4869, 0.2678], ["Se", "4a", 0.0669, 0.4436, 0.649], ["Se", "4a", 0.0948, 0.941, 0.881], ["Se", "4a", 0.1139, 0.9334, 0.6271], ["Se", "4a", 0.1322, 0.4314, 0.8887], ["Se", "4a", 0.1488, 0.8162, 0.3677], ["Se", "4a", 0.1784, 0.2152, 0.1311], ["Se", "4a", 0.1843, 0.5721, 0.5247], ["Se", "4a", 0.1934, 0.1947, 0.7644], ["Se", "4a", 0.2451, 0.0124, 0.5003]]}}, "measured": ["The calculation began from the structure of COD 4119042 (Morris et al., Journal of the American Chemical Society, 2012, doi:10.1021/ja309386e)."], "notes_on_the_results": {"notes": ["Relaxed Rb₄Ge(P₂Se₆)₂: space group Pca2_1, 84 atoms in the primitive cell, 30.18 Å³ per atom, 3.89 g/cm³", "Neighbours: Rb1 has 10 Se at 3.46 to 4.27 Å [1 more Se at 4.71 Å]. Rb2 has 10 Se at 3.48 to 4.25 Å [1 more Se at 4.77 Å]. Rb3 has 10 Se at 3.44 to 4.31 Å, 1 Ge at 4.00 Å and 1 Rb at 4.17 Å [1 more Se at 4.92 Å]. Rb4 has 9 Se at 3.44 to 4.17 Å, 1 Ge at 4.16 Å and 1 Rb at 4.17 Å [2 more Se at 4.32 to 4.42 Å]. Ge has 4 Se (1 at 2.44, 2 at 2.45 and 1 at 2.47 Å) [GeSe₄ tetrahedron, angles 103 to 117°]. P1, P2, P3 and P4 have 3 Se at 2.17 to 2.41 Å and 1 P at 2.32 to 2.33 Å. Se1 and Se8 have 1 P at 2.17 to 2.19 Å and 4 Rb at 3.44 to 3.98 Å. Se2 has 1 P at 2.36 Å, 1 Ge at 2.45 Å (P–Se–Ge 92°) and 1 Rb at 3.66 Å. Se3 has 1 P at 2.21 Å and 4 Rb at 3.55 to 3.96 Å. Se4 and Se11 have 1 P at 2.37 to 2.40 Å, 1 Ge at 2.45 to 2.47 Å (P–Se–Ge 97 to 100°) and 3 Rb (2 at 3.48 to 3.77 and 1 at 4.23 to 4.25 Å). Se5, Se9 and Se10 have 1 P at 2.18 to 2.20 Å and 3 Rb at 3.44 to 3.81 Å. Se6 has 1 P at 2.41 Å, 1 Ge at 2.44 Å (P–Se–Ge 92°) and 3 Rb (1 at 3.55, 1 at 3.77 and 1 at 4.17 Å). Se7 has 1 P at 2.19 Å and 4 Rb (3 at 3.47 to 3.52 and 1 at 4.14 Å). Se12 has 1 P at 2.18 Å and 4 Rb (2 at 3.46 to 3.71 and 2 at 4.27 to 4.31 Å). The shortest Rb–P distance is 3.89 Å.", "DFT ends in this structure both from the starting structure and from a learned potential's guess.", "Formation energy: −0.521 eV per atom, from bcc Rb (space group Im-3m), Ge (space group Fd-3m), black P (space group Cmce; measured enthalpies usually start from red P or else from white P, which lies higher) and trigonal Se (space group P3_121).", "Magnetism: no moments survive from a start with parallel spins.", "Band gap (rVV10): 1.00 eV, direct, at a point near k = (0, 0.1, 0). Here k is in the reciprocal axes of the conventional cell."]}, "run_times": {"this_calculation": ["The learned potential PET-MAD, first guess at the structure, which DFT may not use (84 atoms): 20 s on 4 vCPUs (AMD EPYC).", "VASP, rVV10 single point, 3 runs (84 atoms): from 28 min to 37 min (both of those: 4 k-points, spin-polarised, light settings) on 32 vCPUs, summing to 99 min.", "The learned potential PET-OMat, finite-difference Hessian to precondition DFT's relaxation, 2 runs (84 atoms): 25 to 36 s each on 4 vCPUs (AMD EPYC).", "VASP, rVV10 relaxation, 2 runs (84 atoms, 4 k-points): 2.8 h (6 steps) and 3.5 h (9 steps) on 32 vCPUs (Intel Xeon).", "VASP, rVV10 single point with band energies (84 atoms, 6 k-points, bands at 64 k-points): 3.1 h on 32 vCPUs (AMD EPYC).", "Together these used 354 vCPU-hours."]}}